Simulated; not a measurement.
{"formula": "ZrCoIrZn", "space_group": "F-43m", "property": "plasma frequency and Fermi velocity", "method": {"name": "r²SCAN", "program": "The DFT code and BoltzTraP2 26.3.1", "known_error": "In our tests on 28 metals, its plasma frequencies missed the measured ones by 13% in the median and were mostly too high, most of all in the magnets Fe and FeSn, at 1.7 and 2.6 times the measured."}, "notes": ["BoltzTraP2 interpolated the bands from 89 irreducible k-points. The sums over the Fermi surface are at 300 K, without spin–orbit coupling, averaged over magnetic domains. The plasma frequency is Drude's, unscreened. All electrons are taken to have one mean free path λ, which isn't calculated. Correlations that make electrons heavier are left out.", "These are the figures of the magnetic order that is given, and can change much with that order.", "The remaining notes are on the crystal's structure and ground state.", "r²SCAN puts the magnetic metals Cr, Fe and Co too low in energy beside many of their compounds, so one that has been made can seem unstable, most of all where that element is among its competing phases.", "r²SCAN can give a metal moments that are too large, or that the real one lacks, and can choose the wrong order."], "caution": "The crystal's structure or ground state is in some doubt; see the notes after the results.", "structure": {"cell": {"a": 6.21}, "sites": [["Zr", "4a", 0, 0, 0], ["Co", "4c", 0.25, 0.25, 0.25], ["Ir", "4d", 0.75, 0.75, 0.75], ["Zn", "4b", 0.5, 0.5, 0.5]], "relaxed_in": "r²SCAN", "starting_structure": "a calculated one from the Open Quantum Materials Database"}, "values": {"plasma_frequency_eV": 3.05, "rms_fermi_velocity_1e5_m_per_s": 3.9, "resistivity_times_mean_free_path_1e-16_ohm_m2": 21.8}, "ground_state": {"method": "r²SCAN", "program": "dft", "energy_above_hull_meV_per_atom": 122, "magnetic_order": "antiferromagnetic"}, "notes_on_the_results": {"notes": ["On their own k-mesh, these sums have 0.35 states per eV and atom at the Fermi level.", "The remaining notes are on the crystal's structure and ground state.", "In its magnetic order, a distortion strains the crystal by up to 1.3%, which is averaged out in the structure that is given."]}, "run_times": {"this_property": ["r²SCAN single point with band energies, 3 runs (16 atoms, 1,024 k-points, spin-polarised): from 40 s (bands at 46 k-points) to 2.0 min (bands at 320 k-points) on 16 vCPUs (AMD EPYC), summing to 3.5 min.", "BoltzTraP2, band interpolation and Boltzmann transport, 2 runs (16 atoms, 20 bands): 9 s (46 irreducible k-points) and 9 s (89 irreducible k-points) on 4 vCPUs (AMD EPYC).", "Together these used 57 vCPU-minutes."]}}